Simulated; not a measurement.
{"material": "amorphous Ti₀.₈Hf₀.₂O₂ on monolayer WS₂", "family": "amorphous insulators on monolayer channels", "design": {"channel": "WS2", "host": "Ti", "guest": "Hf", "share": 0.2, "nitrogen": 0}, "what": "one periodic stack of amorphous Ti₀.₈Hf₀.₂O₂ and monolayer WS₂, with two interfaces", "formula": "Hf8Ti32W12H8O84S24", "method": "A stack is periodic, with one perfect trigonal prismatic sheet of 12 formula units between the two faces of a film of the insulator. The film was melted and quenched alone by the learned potential PET-MAD, with every mass set to 25 u, and four hydrogens on each face, which extra anions balance (two H₂O in an oxide). Restraints kept it within 21 Å, the anions apart, and each hydrogen on an anion near its face. That potential, with D3's dispersion, laid the sheet on the film and set the stack's height. Then r²SCAN+rVV10 relaxed its atoms for up to about eight steps at Γ, and r²SCAN at one other k-point lined up the sheet and the film's middle by the potentials at their atoms. The insulator's edges are medians over 6 cells of the glass alone, which PET-MAD quenched and r²SCAN relaxed. They are from PBE0 with 1/ε∞ of exact exchange, in one snapshot of PET-MAD's zero-point and 300 K vibrations. The sheet is cut from the 2H crystal, as r²SCAN+rVV10 relaxes that. Its edges are the free sheet's in HSE06, each moved as spin–orbit coupling moves r²SCAN's. The code is our DFT code, but for the crystal, the spin–orbit shifts and the glass's ε∞, which are VASP's.", "check_against_measurements": {"summary": "This method failed its check, against 20 barriers for holes by photoemission on MoS₂ and WS₂ of one or more layers. A change of insulator was 1.31 eV off (root mean square), where 0.5 was allowed and predicting no change gives 1.28. The values were 1.0 eV off, and the worst, one each of TiO₂ and ZnO, 2.5 eV. Three changes of channel on silica were 0.95 eV off, against 0.57. Six conduction edges by internal photoemission were from 0.4 eV too low to 1.4 eV too high. These figures are from before hydrogen was tethered to the anions in the melt. The channel's gap, which the barrier for electrons subtracts, is unchecked, as are the density, the permittivity and the bonds.", "properties": {}}, "caveats": ["The barriers rest on the dipoles of the film's faces, which the potential and the assumed amount of hydrogen set, and the standard errors leave that out. The potential feels no long-range field, and nothing keeps a film unpolarised. So a stack's barriers are for the film's middle, between faces whose own can differ by 2 eV. An insulator that is grown on a sheet may meet it quite differently, and its screening of the sheet's gap isn't included.", "A stack has a gap if r²SCAN gives it over 0.3 eV at its one k-point. The others are averaged in, and the mean is unsound if they are the majority.", "By our own rule, a cell is partly crystallised if its cations' strongest Bragg peak is over half a perfect crystal's. Glassy ones have 0.15 to 0.4 of it, and some lie between.", "The hybrid's gaps of these glasses can miss those of real films by about 2 eV either way. Silica's is 9.9 eV against a measured 8.9 (Afanas'ev and Stesmans, 2000).", "The quick quench leaves defects in some films, such as molecules of water, or silicon with under four anions."], "this_stack": {"electron_barrier_ev": 0.308, "hole_barrier_ev": 2.409, "r2scan_gap_at_one_k_point_ev": 1.764}, "mean_of_all_stacks": {"electron_barrier_ev": 0.194, "hole_barrier_ev": 2.522, "percent_with_a_gap": 100.0}, "partly_crystallised": false, "strongest_bragg_peak_of_the_cations": 0.227, "closest_pair_across_without_hydrogen": {"atoms": "S–O", "angstrom": 2.93}, "hydrogens_on_no_anion": 0, "quench_ps": 14.4, "structure_from_learned_potential": {"lattice_angstrom": [[10.97, 0.0, 0.0], [-5.485, 9.5, 0.0], [0.0, 0.0, 24.662]], "sites_fractional": [["W", 0.1627, 0.6655, 0.0661], ["S", 0.8302, 0.3326, 0.0029], ["S", 0.8296, 0.3316, 0.1291], ["W", 0.3297, 0.9988, 0.0665], ["S", 0.9964, 0.6654, 0.003], ["S", 0.9966, 0.6655, 0.1297], ["W", 0.1625, 0.1653, 0.0665], ["S", 0.8297, 0.8312, 0.0023], ["S", 0.8302, 0.8312, 0.1277], ["W", 0.3292, 0.4989, 0.0664], ["S", 0.997, 0.1654, 0.0025], ["S", 0.9947, 0.1646, 0.1293], ["W", 0.4963, 0.8322, 0.0657], ["S", 0.1635, 0.4994, 0.0027], ["S", 0.1622, 0.4992, 0.1292], ["W", 0.4957, 0.3313, 0.0668], ["S", 0.1635, 0.9993, 0.003], ["S", 0.1624, 0.9985, 0.1298], ["W", 0.6628, 0.6648, 0.0658], ["S", 0.3297, 0.3324, 0.0034], ["S", 0.3289, 0.3329, 0.13], ["W", 0.8301, 0.9989, 0.0654], ["S", 0.4959, 0.6648, 0.0028], ["S", 0.497, 0.6666, 0.1292], ["W", 0.6622, 0.1653, 0.0656], ["S", 0.3295, 0.8323, 0.0029], ["S", 0.3301, 0.8316, 0.1295], ["W", 0.8303, 0.499, 0.0664], ["S", 0.4953, 0.1655, 0.003], ["S", 0.497, 0.1651, 0.1299], ["W", 0.9972, 0.8318, 0.0659], ["S", 0.6626, 0.4969, 0.0037], ["S", 0.6636, 0.4997, 0.1296], ["W", 0.9967, 0.3318, 0.0659], ["S", 0.663, 0.9985, 0.0022], ["S", 0.6629, 0.9992, 0.128], ["O", 0.2777, 0.9987, 0.6406], ["O", 0.4796, 0.2208, 0.7038], ["O", 0.0382, 0.9882, 0.6785], ["O", 0.0216, 0.0481, 0.318], ["O", 0.2267, 0.6858, 0.311], ["O", 0.7515, 0.9871, 0.5865], ["O", 0.1318, 0.6857, 0.7951], ["Hf", 0.9423, 0.2706, 0.733], ["Ti", 0.3604, 0.4952, 0.7567], ["O", 0.1542, 0.7816, 0.7012], ["O", 0.239, 0.1519, 0.5384], ["O", 0.9363, 0.6808, 0.4884], ["O", 0.412, 0.9404, 0.7355], ["O", 0.2543, 0.4946, 0.2444], ["Ti", 0.1121, 0.665, 0.4791], ["O", 0.2914, 0.6681, 0.4902], ["Ti", 0.6706, 0.6252, 0.7476], ["Ti", 0.0463, 0.2859, 0.5918], ["O", 0.1376, 0.1719, 0.4186], ["O", 0.1957, 0.6237, 0.6458], ["O", 0.5116, 0.8904, 0.4469], ["Ti", 0.8112, 0.7526, 0.4706], ["O", 0.7772, 0.947, 0.2209], ["O", 0.0046, 0.4709, 0.4683], ["Ti", 0.5862, 0.2988, 0.4379], ["O", 0.8388, 0.0165, 0.4009], ["O", 0.0808, 0.6361, 0.5555], ["O", 0.9586, 0.5053, 0.7231], ["O", 0.6792, 0.5503, 0.2988], ["Ti", 0.7367, 0.9866, 0.2885], ["Ti", 0.5002, 0.8134, 0.7026], ["Ti", 0.1573, 0.5965, 0.7188], ["O", 0.2226, 0.4285, 0.5697], ["Ti", 0.1578, 0.1273, 0.7308], ["Hf", 0.0054, 0.1949, 0.3639], ["Ti", 0.1621, 0.799, 0.3419], ["O", 0.9629, 0.9408, 0.4881], ["O", 0.5802, 0.0145, 0.2576], ["O", 0.9483, 0.6492, 0.6384], ["Ti", 0.6955, 0.4118, 0.3274], ["O", 0.0158, 0.1375, 0.7593], ["Ti", 0.4102, 0.9247, 0.5097], ["Ti", 0.5161, 0.0663, 0.326], ["O", 0.4838, 0.3609, 0.6005], ["O", 0.8416, 0.7792, 0.7514], ["O", 0.8741, 0.3204, 0.8003], ["Ti", 0.8699, 0.0351, 0.5224], ["Ti", 0.7379, 0.1241, 0.6324], ["O", 0.8663, 0.2546, 0.4111], ["O", 0.3114, 0.3089, 0.7495], ["O", 0.6038, 0.9598, 0.3481], ["O", 0.6904, 0.496, 0.6996], ["O", 0.2344, 0.8785, 0.478], ["O", 0.8227, 0.0749, 0.6899], ["O", 0.1923, 0.0062, 0.7726], ["O", 0.426, 0.6009, 0.3468], ["Ti", 0.4328, 0.3434, 0.6736], ["Ti", 0.2301, 0.8665, 0.7636], ["O", 0.1516, 0.4389, 0.754], ["O", 0.7535, 0.6727, 0.5487], ["O", 0.2415, 0.3134, 0.3306], ["O", 0.0231, 0.7893, 0.3], ["O", 0.2466, 0.22, 0.6546], ["O", 0.7207, 0.3174, 0.4963], ["O", 0.6417, 0.811, 0.7336], ["Ti", 0.8939, 0.6338, 0.5649], ["O", 0.8693, 0.2657, 0.5765], ["Hf", 0.6459, 0.7696, 0.5836], ["O", 0.6775, 0.632, 0.8878], ["Ti", 0.1547, 0.7876, 0.6228], ["O", 0.4754, 0.716, 0.6366], ["Hf", 0.3163, 0.65, 0.5767], ["O", 0.7438, 0.0887, 0.4906], ["Ti", 0.8803, 0.2891, 0.4909], ["O", 0.4724, 0.5976, 0.5424], ["O", 0.0937, 0.4176, 0.3601], ["O", 0.0061, 0.0983, 0.588], ["O", 0.5737, 0.2416, 0.2976], ["Hf", 0.3646, 0.3758, 0.5329], ["O", 0.8254, 0.7322, 0.3971], ["O", 0.7479, 0.8255, 0.3169], ["Ti", 0.4519, 0.0648, 0.6703], ["O", 0.5039, 0.8282, 0.5437], ["O", 0.7873, 0.2815, 0.6807], ["O", 0.7682, 0.4463, 0.5896], ["Ti", 0.4993, 0.7292, 0.476], ["O", 0.099, 0.9095, 0.391], ["Ti", 0.1446, 0.0516, 0.6046], ["O", 0.4844, 0.1053, 0.5161], ["Ti", 0.6967, 0.0494, 0.415], ["O", 0.5172, 0.5705, 0.7987], ["O", 0.4795, 0.5268, 0.6984], ["O", 0.5325, 0.4061, 0.3826], ["O", 0.881, 0.4542, 0.3175], ["Hf", 0.6227, 0.641, 0.3568], ["Hf", 0.171, 0.0273, 0.4589], ["Ti", 0.3313, 0.316, 0.4011], ["O", 0.0616, 0.865, 0.5819], ["O", 0.5838, 0.1711, 0.612], ["O", 0.9417, 0.5252, 0.8899], ["Ti", 0.9502, 0.46, 0.3841], ["O", 0.3515, 0.6723, 0.7414], ["O", 0.5662, 0.9784, 0.6603], ["O", 0.864, 0.1613, 0.3029], ["O", 0.7557, 0.5445, 0.8041], ["Ti", 0.8492, 0.9106, 0.7005], ["O", 0.3312, 0.9659, 0.331], ["O", 0.7129, 0.8447, 0.502], ["O", 0.5979, 0.6594, 0.4396], ["O", 0.3149, 0.8422, 0.5802], ["Ti", 0.2543, 0.5387, 0.3156], ["Ti", 0.8191, 0.4678, 0.6672], ["Hf", 0.9263, 0.5157, 0.8116], ["O", 0.5868, 0.1495, 0.399], ["O", 0.05, 0.3271, 0.6602], ["O", 0.5334, 0.3704, 0.5009], ["O", 0.768, 0.7898, 0.6474], ["Ti", 0.9461, 0.8732, 0.3409], ["O", 0.7586, 0.4284, 0.403], ["O", 0.0798, 0.656, 0.3991], ["O", 0.3333, 0.4196, 0.4565], ["Ti", 0.6013, 0.2929, 0.5559], ["O", 0.3684, 0.1809, 0.4302], ["O", 0.0058, 0.2247, 0.5051], ["H", 0.7628, 0.8534, 0.2171], ["H", 0.2406, 0.246, 0.305], ["H", 0.2725, 0.4225, 0.2316], ["H", 0.5952, 0.0672, 0.2247], ["H", 0.7341, 0.5734, 0.84], ["H", 0.648, 0.5714, 0.9192], ["H", 0.9182, 0.4539, 0.917], ["H", 0.5933, 0.6095, 0.8669]]}, "structure_after_r2scan": {"lattice_angstrom": [[10.97, 0.0, 0.0], [-5.485, 9.5, 0.0], [0.0, 0.0, 24.662]], "sites_fractional": [["W", 0.15, 0.6517, 0.0646], ["S", 0.8174, 0.3189, 0.0011], ["S", 0.8169, 0.3177, 0.1281], ["W", 0.3168, 0.9849, 0.0646], ["S", 0.9841, 0.6529, 0.0013], ["S", 0.9841, 0.652, 0.1287], ["W", 0.1499, 0.1517, 0.0646], ["S", 0.8175, 0.8183, 0.0007], ["S", 0.8166, 0.8169, 0.1268], ["W", 0.3166, 0.4852, 0.0646], ["S", 0.984, 0.1517, 0.0006], ["S", 0.983, 0.1514, 0.128], ["W", 0.4832, 0.8183, 0.064], ["S", 0.1504, 0.4854, 0.0007], ["S", 0.1493, 0.4847, 0.128], ["W", 0.483, 0.3176, 0.065], ["S", 0.1504, 0.9852, 0.001], ["S", 0.1504, 0.9852, 0.1284], ["W", 0.6496, 0.6511, 0.0641], ["S", 0.3169, 0.3184, 0.0012], ["S", 0.3163, 0.3185, 0.1285], ["W", 0.817, 0.9853, 0.0641], ["S", 0.4829, 0.6511, 0.0006], ["S", 0.4838, 0.6523, 0.128], ["W", 0.6496, 0.1516, 0.064], ["S", 0.3161, 0.8183, 0.0007], ["S", 0.3173, 0.8182, 0.1282], ["W", 0.8179, 0.4857, 0.0649], ["S", 0.4826, 0.1516, 0.0009], ["S", 0.4837, 0.1511, 0.1284], ["W", 0.9843, 0.8184, 0.0646], ["S", 0.65, 0.4833, 0.0017], ["S", 0.6503, 0.4852, 0.1283], ["W", 0.984, 0.3182, 0.0643], ["S", 0.6501, 0.985, 0.0003], ["S", 0.6496, 0.985, 0.127], ["O", 0.2807, 0.0019, 0.6415], ["O", 0.4831, 0.2238, 0.7046], ["O", 0.0403, 0.9912, 0.6786], ["O", 0.0266, 0.0545, 0.3194], ["O", 0.229, 0.6887, 0.3124], ["O", 0.7539, 0.9889, 0.5873], ["O", 0.1315, 0.686, 0.7955], ["Hf", 0.9448, 0.2723, 0.7337], ["Ti", 0.3617, 0.4974, 0.7572], ["O", 0.1567, 0.7843, 0.7018], ["O", 0.242, 0.1563, 0.5386], ["O", 0.941, 0.6869, 0.4892], ["O", 0.4133, 0.9424, 0.7356], ["O", 0.2603, 0.4984, 0.2452], ["Ti", 0.1156, 0.6701, 0.4793], ["O", 0.2939, 0.6709, 0.4906], ["Ti", 0.6727, 0.6285, 0.7474], ["Ti", 0.05, 0.2907, 0.5927], ["O", 0.142, 0.176, 0.4194], ["O", 0.1994, 0.6281, 0.6462], ["O", 0.5152, 0.8933, 0.4475], ["Ti", 0.8155, 0.7583, 0.4713], ["O", 0.7989, 0.9658, 0.2222], ["O", 0.0062, 0.476, 0.4693], ["Ti", 0.5889, 0.3033, 0.4374], ["O", 0.8442, 0.0218, 0.4033], ["O", 0.0847, 0.6411, 0.5566], ["O", 0.9609, 0.509, 0.7231], ["O", 0.6853, 0.5552, 0.3001], ["Ti", 0.7431, 0.9918, 0.2884], ["Ti", 0.501, 0.8157, 0.703], ["Ti", 0.1586, 0.5979, 0.719], ["O", 0.2265, 0.4323, 0.5704], ["Ti", 0.1612, 0.1296, 0.7312], ["Hf", 0.0091, 0.2005, 0.3653], ["Ti", 0.1669, 0.8041, 0.3425], ["O", 0.9671, 0.9463, 0.4888], ["O", 0.5833, 0.0129, 0.2586], ["O", 0.9507, 0.6514, 0.6393], ["Ti", 0.7035, 0.416, 0.327], ["O", 0.0205, 0.1414, 0.7598], ["Ti", 0.4154, 0.9288, 0.5103], ["Ti", 0.5215, 0.0693, 0.3267], ["O", 0.4855, 0.3617, 0.6011], ["O", 0.8437, 0.7836, 0.7519], ["O", 0.8754, 0.3221, 0.7997], ["Ti", 0.8715, 0.0392, 0.5226], ["Ti", 0.7417, 0.1285, 0.633], ["O", 0.8705, 0.26, 0.4118], ["O", 0.3145, 0.3118, 0.7499], ["O", 0.608, 0.9627, 0.3496], ["O", 0.6892, 0.4988, 0.6983], ["O", 0.2393, 0.8828, 0.4788], ["O", 0.8259, 0.0774, 0.6903], ["O", 0.1961, 0.0081, 0.7726], ["O", 0.4304, 0.605, 0.3475], ["Ti", 0.4372, 0.3472, 0.6746], ["Ti", 0.2329, 0.868, 0.7646], ["O", 0.1534, 0.441, 0.7543], ["O", 0.7577, 0.6772, 0.5494], ["O", 0.2461, 0.3196, 0.3312], ["O", 0.0277, 0.7949, 0.3006], ["O", 0.2492, 0.2217, 0.6556], ["O", 0.7234, 0.3215, 0.4962], ["O", 0.6423, 0.8136, 0.7342], ["Ti", 0.8984, 0.6373, 0.5654], ["O", 0.8717, 0.2673, 0.5766], ["Hf", 0.6487, 0.772, 0.584], ["O", 0.6792, 0.6315, 0.8869], ["Ti", 0.1578, 0.7917, 0.6233], ["O", 0.478, 0.7198, 0.6369], ["Hf", 0.3188, 0.6536, 0.5772], ["O", 0.746, 0.0927, 0.4915], ["Ti", 0.8835, 0.293, 0.4909], ["O", 0.476, 0.6007, 0.5427], ["O", 0.0989, 0.4226, 0.3616], ["O", 0.0101, 0.104, 0.5887], ["O", 0.582, 0.2445, 0.2979], ["Hf", 0.3689, 0.3806, 0.5333], ["O", 0.8302, 0.7379, 0.3978], ["O", 0.7508, 0.8304, 0.3183], ["Ti", 0.4554, 0.0681, 0.6707], ["O", 0.5065, 0.8305, 0.5438], ["O", 0.7899, 0.2846, 0.6811], ["O", 0.7717, 0.45, 0.59], ["Ti", 0.5005, 0.7302, 0.4763], ["O", 0.1035, 0.9141, 0.3919], ["Ti", 0.1484, 0.0568, 0.6051], ["O", 0.4867, 0.11, 0.5169], ["Ti", 0.6993, 0.0521, 0.4154], ["O", 0.5202, 0.5744, 0.7982], ["O", 0.4783, 0.5295, 0.6981], ["O", 0.5363, 0.4098, 0.3837], ["O", 0.8894, 0.4616, 0.3175], ["Hf", 0.6276, 0.6455, 0.3575], ["Hf", 0.1755, 0.0317, 0.4596], ["Ti", 0.334, 0.3194, 0.4015], ["O", 0.0647, 0.8689, 0.5828], ["O", 0.5879, 0.1736, 0.6124], ["O", 0.9334, 0.5181, 0.889], ["Ti", 0.9554, 0.4653, 0.3847], ["O", 0.3523, 0.6745, 0.7423], ["O", 0.5709, 0.9828, 0.6617], ["O", 0.8651, 0.1666, 0.3057], ["O", 0.7555, 0.5461, 0.8029], ["Ti", 0.8518, 0.9135, 0.7007], ["O", 0.336, 0.9709, 0.3325], ["O", 0.7159, 0.8487, 0.5025], ["O", 0.6024, 0.6632, 0.4403], ["O", 0.3189, 0.8465, 0.5805], ["Ti", 0.2593, 0.5428, 0.3161], ["Ti", 0.8207, 0.4708, 0.6673], ["Hf", 0.9258, 0.5168, 0.8112], ["O", 0.5902, 0.1526, 0.3999], ["O", 0.052, 0.3331, 0.6607], ["O", 0.5364, 0.3731, 0.5011], ["O", 0.7674, 0.7893, 0.6487], ["Ti", 0.9514, 0.8791, 0.3415], ["O", 0.7637, 0.4328, 0.4025], ["O", 0.0847, 0.6622, 0.4004], ["O", 0.337, 0.4235, 0.4572], ["Ti", 0.604, 0.295, 0.5558], ["O", 0.3722, 0.1842, 0.4303], ["O", 0.0089, 0.2288, 0.5046], ["H", 0.7807, 0.8735, 0.2117], ["H", 0.2404, 0.2524, 0.3043], ["H", 0.3015, 0.4449, 0.2315], ["H", 0.5992, 0.0658, 0.2255], ["H", 0.7306, 0.5719, 0.839], ["H", 0.6498, 0.5692, 0.9179], ["H", 0.9142, 0.45, 0.917], ["H", 0.5939, 0.6127, 0.8677]]}, "definitions": "The barrier for holes is the channel's valence edge less the insulator's, and that for electrons is the insulator's conduction edge less the channel's. By our own rule, the glass's valence edge passes over one filled level for every 20 anions, which in oxides usually puts it 0.2 to 0.7 eV under the highest, and with nitrogen can put it further. Its conduction edge passes over up to as many empty levels that are spread over fewer than ten atoms.", "run_times": ["r²SCAN and HSE06 on the channel in our DFT code, 2 runs (3 to 12 atoms): 22 to 28 s each on 16 vCPUs (AMD EPYC, Intel Xeon).", "melt, quench and vibrations of the glass with PET-MAD, 6 runs (105 atoms): 1,801 to 2,863 s each on 4 vCPUs (AMD EPYC).", "r²SCAN relaxation of the glass in our DFT code, 6 runs (105 atoms): 238 to 705 s each on 16 vCPUs (AMD EPYC, Intel Xeon).", "levels of the glass in our DFT code, once with HSE06 and twice with dielectric-dependent PBE0, 6 runs (105 atoms): 349 to 1,155 s each on 16 vCPUs (AMD EPYC, Intel Xeon).", "melt and quench of the film with PET-MAD, 16 runs (132 atoms): 1,575 to 3,360 s each on 4 vCPUs (AMD EPYC).", "relaxation of the sheet on the film with PET-MAD and D3, 16 runs (168 atoms): 406 to 713 s each on 4 vCPUs (AMD EPYC).", "r²SCAN+rVV10 relaxation of the stack in our DFT code, 16 runs (168 atoms): 66 to 275 s each on 16 vCPUs (AMD EPYC, Intel Xeon)."]}